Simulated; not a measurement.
{"formula": "K3Cu2Br2Cl5", "space_group": "I4/mmm", "property": "Bader charges", "method": {"name": "r²SCAN+U+rVV10 (U = 3 eV on Cu), with Bader's analysis of the density", "program": "our DFT code", "known_error": "In our tests on over 100 crystals, our DFT code's and VASP's mean charges of an element differed by 0.01 e in the median, and by about 0.3 e at most, in perchlorates, where our DFT code's match a calculation with all the electrons."}, "notes": ["Sites are numbered by element in the order of the structure's list, and are given only where an element's atoms differ by 0.05 e or more.", "A Bader charge is not an oxidation state: in a salt it's usually smaller, and in an alloy it also counts how the atoms share the space.", "Our own script averages the atoms' charges, and gives any maximum of the density on a bond between two like atoms of a non-metal or metalloid to those atoms.", "Electrons between the atoms, as in an electride, count as an atom's unless the density has a maximum there.", "The remaining notes are on the crystal's structure and ground state.", "r²SCAN+U+rVV10 can choose the wrong magnetic order, or give one to a crystal that really has none."], "caution": "The crystal's structure or ground state is in some doubt; see the notes after the results.", "values": {"mean_charges_e": {"K": 0.87, "Cu": 0.92, "Br": -0.64, "Cl": -0.63}, "charges_of_unlike_sites_e": {"Cl1": -0.58, "Cl2": -0.64}, "mean_basin_volumes_Å3": {"K": 20.6, "Cu": 10.5, "Br": 41.6, "Cl": 25.9}}, "structure": {"cell": {"a": 4.86, "c": 25.029}, "sites": [["K", "2a", 0, 0, 0], ["K", "4e", 0, 0, 0.1744], ["Cu", "4e", 0, 0, 0.4053], ["Br", "4e", 0, 0, 0.3058], ["Cl", "2b", 0, 0, 0.5], ["Cl", "8g", 0, 0.5, 0.0915]], "relaxed_in": "r²SCAN+U+rVV10 (U = 3 eV on Cu)", "starting_structure": "a calculated one from the Alexandria database"}, "ground_state": {"method": "r²SCAN+U+rVV10", "program": "our DFT code", "energy_above_hull_meV_per_atom": 30, "magnetic_order": "antiferromagnetic"}, "notes_on_the_results": {"notes": ["The remaining notes are on the crystal's structure and ground state.", "The crystal comes out as a metal with its U, which suits insulators: a U favours moments, and an order of charges or orbitals that would open a gap can be missed."]}, "run_times": {"this_property": ["Our DFT code, r²SCAN+U+rVV10 single point with Bader charges (12 atoms, 288 k-points, spin-polarised): 92 s on 16 vCPUs (Intel Xeon)."]}}